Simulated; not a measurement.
{"material": "amorphous Al₀.₆Ca₀.₄O₀.₇₉N₀.₃₄ on Si", "family": "amorphous insulators on silicon, germanium and other cubic channels", "design": {"channel": "Si", "host": "Al", "guest": "Ca", "share": 0.4, "nitrogen": 0.3}, "what": "one periodic stack of amorphous Al₀.₆Ca₀.₄O₀.₇₉N₀.₃₄ and Si(001), with two interfaces", "formula": "Al39Ca26N27O60Si88", "method": "A stack is periodic, with two abrupt interfaces on Si(001), and has no native oxide, interlayer, hydrogen or fixed charge. The insulator has just enough extra anions to take the electrons of the faces' cut bonds. The insulator was melted and quenched between the faces by the learned potential PET-MAD, with every mass set to 25 u, under restraints that keep the channel whole, its back bonds free of anions, the anions apart and the film unpolarised. Then r²SCAN relaxed it for up to about eight steps at one k-point, with the channel's inner planes held, and lined up the two sides by the potentials at their atoms. The insulator's edges are medians over 6 cells of the glass alone, which PET-MAD quenched and r²SCAN relaxed. They are from PBE0 with 1/ε∞ of exact exchange, in one snapshot of PET-MAD's zero-point and 300 K vibrations. The channel's edges are HSE06's at r²SCAN's lattice, with the valence edge raised as spin–orbit coupling raises r²SCAN's. The code is our DFT code, but for the channel's lattice and spin–orbit shift and the glass's ε∞, which are VASP's.", "check_against_measurements": {"summary": "This method failed its check, against internal photoemission from one group on 12 channels and photoemission from seven groups on silicon. Between channels, a change in the insulator's conduction edge over the channel's valence edge was 0.68 eV off (root mean square), where 0.5 was allowed and predicting no change gives 0.70. A change of insulator was 0.69 eV off for electrons, against 0.64, and 0.87 for holes, against 0.92. Without silica, both were about twice as far off as predicting no change. Against internal photoemission, the conduction edges of insulators other than silica lay 0.5 eV too low on silicon, on average, and 0.5 eV too high on germanium. Barriers for holes were 0.7 eV too high on average, and Al₂O₃'s and HfO₂'s on silicon 0.9 to 2.3 eV too high. Nine of the alloy channels weren't compared, SiGe among them. The channel's gap, which the barrier for electrons subtracts, is unchecked, as are the density, the permittivity and the bonds.", "properties": {}}, "caveats": ["The potential feels no long-range field, and it sets where the ions near the interface end up, and so the interface's dipole. Melting eight pairs again in r²SCAN moved their mean barriers by up to 0.7 eV, and the standard errors leave that out.", "A stack has a gap if r²SCAN gives it over 0.3 eV at its one k-point. The others are averaged in, and the mean is unsound if they are the majority.", "By our own rule, a cell is partly crystallised if its cations' strongest Bragg peak is over half a perfect crystal's. Glassy ones have 0.15 to 0.4 of it, and some lie between.", "The hybrid's gaps of these glasses can miss those of real films by about 2 eV either way. Silica's is 9.9 eV against a measured 8.9 (Afanas'ev and Stesmans, 2000)."], "why_null": "On silicon, melts by this potential put the conduction edges of Al₂O₃, AlN and ZrO₂ 0.9 to 1.7 eV below those from internal photoemission, so such melts' barriers are left null where the cations are mostly Al or mostly Zr.", "against_photoemission": "This very pair wasn't compared. In the check's Al₂O₃ on Si, the insulator's conduction edge over the channel's valence edge is 1.37 eV below the median of 4 series of measurements (whose values span 0.6 eV), and the barrier for holes is 1.87 eV above the median of 6 series of measurements (whose values span 1.0 eV). Nitrogen moves the valence edge, and this design may miss by another amount.", "this_stack": {"electron_barrier_ev": null, "hole_barrier_ev": null, "r2scan_gap_at_one_k_point_ev": 0.083}, "mean_of_all_stacks": {"electron_barrier_ev": null, "hole_barrier_ev": null, "percent_with_a_gap": 60.0}, "partly_crystallised": false, "strongest_bragg_peak_of_the_cations": 0.217, "mean_atom_of_the_channel_faces": {"bonds_to_insulator_anions": 1.812, "bonds_to_insulator_cations": 0.062, "bonds_along_the_face": 0.125, "share_with_under_four_bonds": 0.0}, "largest_force_left_ev_angstrom": 0.085, "quench_ps": 13.8, "structure_from_learned_potential": {"lattice_angstrom": [[10.88, 0.0, 0.0], [0.0, 10.88, 0.0], [0.0, 0.0, 32.929]], "sites_fractional": [["Si", 0.9718, 0.9995, 0.4134], ["Si", 0.3056, 0.2788, 0.4198], ["Si", 0.0482, 0.5463, 0.4176], ["Si", 0.2004, 0.718, 0.4158], ["Si", 0.5135, 0.0121, 0.409], ["Si", 0.7043, 0.2249, 0.4128], ["Si", 0.47, 0.527, 0.4148], ["Si", 0.7743, 0.7884, 0.4208], ["Si", 0.1315, 0.3758, 0.3786], ["Si", 0.3789, 0.1329, 0.369], ["Si", 0.1153, 0.8798, 0.3733], ["Si", 0.3551, 0.6388, 0.369], ["Si", 0.6137, 0.3906, 0.3752], ["Si", 0.8594, 0.1303, 0.3702], ["Si", 0.632, 0.873, 0.3718], ["Si", 0.8778, 0.6305, 0.3789], ["Si", 0.0005, 0.2542, 0.3334], ["Si", 0.2478, 0.0008, 0.3315], ["Si", 0.9963, 0.7499, 0.332], ["Si", 0.2464, 0.496, 0.3308], ["Si", 0.5046, 0.2585, 0.3299], ["Si", 0.749, 0.9979, 0.3289], ["Si", 0.4991, 0.7522, 0.3311], ["Si", 0.7529, 0.5038, 0.3342], ["Si", 0.125, 0.125, 0.2891], ["Si", 0.375, 0.375, 0.2891], ["Si", 0.125, 0.625, 0.2891], ["Si", 0.375, 0.875, 0.2891], ["Si", 0.625, 0.125, 0.2891], ["Si", 0.875, 0.375, 0.2891], ["Si", 0.625, 0.625, 0.2891], ["Si", 0.875, 0.875, 0.2891], ["Si", 0.0, 0.0, 0.2478], ["Si", 0.25, 0.25, 0.2478], ["Si", 0.0, 0.5, 0.2478], ["Si", 0.25, 0.75, 0.2478], ["Si", 0.5, 0.0, 0.2478], ["Si", 0.75, 0.25, 0.2478], ["Si", 0.5, 0.5, 0.2478], ["Si", 0.75, 0.75, 0.2478], ["Si", 0.125, 0.375, 0.2065], ["Si", 0.375, 0.125, 0.2065], ["Si", 0.125, 0.875, 0.2065], ["Si", 0.375, 0.625, 0.2065], ["Si", 0.625, 0.375, 0.2065], ["Si", 0.875, 0.125, 0.2065], ["Si", 0.625, 0.875, 0.2065], ["Si", 0.875, 0.625, 0.2065], ["Si", 0.0, 0.25, 0.1652], ["Si", 0.25, 0.0, 0.1652], ["Si", 0.0, 0.75, 0.1652], ["Si", 0.25, 0.5, 0.1652], ["Si", 0.5, 0.25, 0.1652], ["Si", 0.75, 0.0, 0.1652], ["Si", 0.5, 0.75, 0.1652], ["Si", 0.75, 0.5, 0.1652], ["Si", 0.125, 0.125, 0.1239], ["Si", 0.375, 0.375, 0.1239], ["Si", 0.125, 0.625, 0.1239], ["Si", 0.375, 0.875, 0.1239], ["Si", 0.625, 0.125, 0.1239], ["Si", 0.875, 0.375, 0.1239], ["Si", 0.625, 0.625, 0.1239], ["Si", 0.875, 0.875, 0.1239], ["Si", 0.0012, 0.9994, 0.0813], ["Si", 0.2471, 0.2496, 0.0812], ["Si", 0.9955, 0.5036, 0.082], ["Si", 0.2523, 0.7451, 0.0838], ["Si", 0.4995, 0.0027, 0.0822], ["Si", 0.758, 0.2432, 0.0813], ["Si", 0.5119, 0.4929, 0.0832], ["Si", 0.7469, 0.7514, 0.0799], ["Si", 0.1267, 0.3866, 0.0414], ["Si", 0.3674, 0.1166, 0.0404], ["Si", 0.1233, 0.8639, 0.0426], ["Si", 0.3943, 0.6307, 0.0461], ["Si", 0.6348, 0.3653, 0.0404], ["Si", 0.8915, 0.1321, 0.0364], ["Si", 0.6339, 0.8958, 0.0386], ["Si", 0.8624, 0.6122, 0.037], ["Si", 0.0044, 0.2745, 0.9937], ["Si", 0.2663, 0.9606, 0.0002], ["Si", 0.973, 0.7656, 0.0005], ["Si", 0.2906, 0.4893, 0.006], ["Si", 0.4798, 0.2608, 0.0023], ["Si", 0.7831, 0.0015, 0.991], ["Si", 0.4907, 0.7771, 0.0028], ["Si", 0.7698, 0.4525, 0.9887], ["O", 0.168, 0.9553, 0.6204], ["Al", 0.4506, 0.9956, 0.7676], ["Al", 0.3992, 0.9714, 0.5402], ["N", 0.89, 0.3582, 0.969], ["Ca", 0.1665, 0.979, 0.7903], ["Al", 0.2541, 0.413, 0.7014], ["Al", 0.1078, 0.6376, 0.7119], ["N", 0.0058, 0.7366, 0.7491], ["N", 0.2211, 0.5347, 0.7368], ["O", 0.7155, 0.7529, 0.4658], ["Al", 0.4645, 0.2646, 0.7466], ["N", 0.6162, 0.9858, 0.772], ["O", 0.429, 0.3309, 0.7953], ["N", 0.3235, 0.2018, 0.4633], ["Ca", 0.0544, 0.5083, 0.9468], ["Al", 0.6325, 0.1332, 0.9209], ["O", 0.2403, 0.9902, 0.5293], ["N", 0.1968, 0.7503, 0.6838], ["N", 0.7092, 0.2786, 0.8983], ["O", 0.3121, 0.8785, 0.8896], ["Al", 0.6474, 0.6138, 0.4871], ["O", 0.8679, 0.873, 0.9923], ["Al", 0.4637, 0.7005, 0.5537], ["O", 0.6623, 0.8766, 0.6595], ["Ca", 0.7356, 0.7691, 0.9464], ["Al", 0.5113, 0.2379, 0.5509], ["Ca", 0.2467, 0.2592, 0.824], ["Al", 0.7695, 0.9486, 0.7848], ["O", 0.4377, 0.9233, 0.4403], ["N", 0.7767, 0.5137, 0.4971], ["N", 0.8749, 0.8985, 0.434], ["O", 0.0208, 0.9189, 0.9041], ["N", 0.4723, 0.6657, 0.6877], ["O", 0.8265, 0.7377, 0.8863], ["Ca", 0.6676, 0.5437, 0.5941], ["O", 0.9229, 0.4525, 0.8869], ["Ca", 0.2343, 0.0006, 0.4615], ["O", 0.7619, 0.1504, 0.6499], ["O", 0.4048, 0.8873, 0.6653], ["O", 0.0256, 0.4979, 0.4649], ["O", 0.87, 0.9766, 0.7441], ["O", 0.7796, 0.7694, 0.795], ["Al", 0.1202, 0.2243, 0.9022], ["O", 0.4024, 0.8429, 0.7515], ["Al", 0.8701, 0.3095, 0.9091], ["N", 0.4485, 0.8266, 0.5202], ["Ca", 0.3476, 0.7118, 0.9326], ["N", 0.5023, 0.6191, 0.455], ["Al", 0.1057, 0.8211, 0.6441], ["O", 0.8187, 0.3814, 0.6078], ["O", 0.2579, 0.4441, 0.6483], ["Al", 0.4201, 0.7763, 0.4678], ["O", 0.1052, 0.6304, 0.8928], ["N", 0.1752, 0.3707, 0.8826], ["Ca", 0.3856, 0.7888, 0.8263], ["O", 0.5746, 0.5232, 0.7489], ["O", 0.7931, 0.6652, 0.6305], ["Ca", 0.7068, 0.0882, 0.713], ["Ca", 0.8424, 0.8874, 0.5041], ["Al", 0.9179, 0.3338, 0.5671], ["O", 0.0047, 0.7856, 0.8396], ["O", 0.1696, 0.2809, 0.7166], ["N", 0.9579, 0.1794, 0.8861], ["O", 0.0982, 0.243, 0.9567], ["N", 0.8353, 0.9963, 0.8385], ["Al", 0.5071, 0.4728, 0.7951], ["Ca", 0.0346, 0.3924, 0.7564], ["O", 0.5476, 0.7156, 0.9615], ["O", 0.8509, 0.2718, 0.5237], ["Al", 0.2354, 0.1321, 0.7095], ["O", 0.2192, 0.7446, 0.7979], ["O", 0.5138, 0.7199, 0.6042], ["Al", 0.8501, 0.823, 0.8412], ["O", 0.8368, 0.498, 0.7566], ["Ca", 0.6504, 0.0145, 0.6015], ["Al", 0.3209, 0.9919, 0.6353], ["Al", 0.3468, 0.7797, 0.7044], ["O", 0.1056, 0.7042, 0.6054], ["Al", 0.8889, 0.0267, 0.8965], ["Al", 0.2523, 0.5785, 0.7881], ["Ca", 0.5872, 0.7404, 0.7451], ["Ca", 0.2124, 0.1564, 0.5712], ["O", 0.9845, 0.7132, 0.9539], ["N", 0.5422, 0.2262, 0.9568], ["Al", 0.8534, 0.6665, 0.7545], ["O", 0.3736, 0.4147, 0.4294], ["N", 0.3753, 0.123, 0.7424], ["Al", 0.5229, 0.501, 0.697], ["Ca", 0.3491, 0.3824, 0.9225], ["Al", 0.4931, 0.1882, 0.4763], ["Al", 0.5294, 0.7845, 0.652], ["Al", 0.8004, 0.7884, 0.666], ["Al", 0.7008, 0.2917, 0.6314], ["O", 0.8316, 0.263, 0.8013], ["Al", 0.0667, 0.6968, 0.8007], ["O", 0.9647, 0.7182, 0.5192], ["O", 0.0298, 0.2355, 0.5881], ["N", 0.567, 0.3178, 0.5049], ["O", 0.2956, 0.1356, 0.6582], ["O", 0.5968, 0.2257, 0.5955], ["Ca", 0.9153, 0.752, 0.5846], ["N", 0.3673, 0.8537, 0.9862], ["N", 0.615, 0.4218, 0.6567], ["Ca", 0.3114, 0.6329, 0.627], ["N", 0.7591, 0.0193, 0.9387], ["O", 0.493, 0.0958, 0.5226], ["O", 0.1821, 0.9948, 0.9618], ["O", 0.6337, 0.2694, 0.7502], ["N", 0.2363, 0.1115, 0.8844], ["Ca", 0.6351, 0.1872, 0.8291], ["Ca", 0.398, 0.4597, 0.512], ["O", 0.5713, 0.5954, 0.5353], ["N", 0.3775, 0.3717, 0.9933], ["Al", 0.9327, 0.1611, 0.828], ["O", 0.1281, 0.0066, 0.7233], ["Ca", 0.9836, 0.2741, 0.4685], ["Ca", 0.0699, 0.4844, 0.6198], ["N", 0.9497, 0.8693, 0.6645], ["Ca", 0.186, 0.7568, 0.5318], ["O", 0.9858, 0.4779, 0.5532], ["N", 0.25, 0.761, 0.4617], ["Ca", 0.7218, 0.5162, 0.8734], ["O", 0.7858, 0.2864, 0.4488], ["O", 0.0748, 0.162, 0.8038], ["Ca", 0.8101, 0.513, 0.6787], ["O", 0.4025, 0.5841, 0.8115], ["Al", 0.3783, 0.0291, 0.8716], ["O", 0.2499, 0.5517, 0.9624], ["Ca", 0.9448, 0.0596, 0.6199], ["Al", 0.1808, 0.9719, 0.9099], ["O", 0.5308, 0.0747, 0.8824], ["Al", 0.9968, 0.9016, 0.7183], ["O", 0.041, 0.0814, 0.4484], ["N", 0.0963, 0.53, 0.8103], ["O", 0.4173, 0.009, 0.5928], ["O", 0.3252, 0.6147, 0.557], ["Ca", 0.4139, 0.3028, 0.6353], ["Al", 0.0, 0.751, 0.8978], ["Al", 0.0763, 0.4912, 0.8633], ["N", 0.5932, 0.1288, 0.4335], ["O", 0.4154, 0.372, 0.7078], ["O", 0.3743, 0.9967, 0.8181], ["O", 0.369, 0.2993, 0.5663], ["Al", 0.9344, 0.5593, 0.5083], ["O", 0.7667, 0.7038, 0.7117], ["O", 0.0123, 0.5276, 0.6863], ["Al", 0.612, 0.3675, 0.9344], ["Al", 0.7366, 0.379, 0.7759], ["Al", 0.7311, 0.3526, 0.4968], ["O", 0.6496, 0.4358, 0.818], ["O", 0.831, 0.9424, 0.5732], ["O", 0.5309, 0.4799, 0.9081]]}, "structure_after_r2scan": {"lattice_angstrom": [[10.88, 0.0, 0.0], [0.0, 10.88, 0.0], [0.0, 0.0, 32.929]], "sites_fractional": [["Si", 0.9722, 0.9968, 0.4147], ["Si", 0.3057, 0.2753, 0.419], ["Si", 0.0484, 0.5424, 0.4174], ["Si", 0.2014, 0.7121, 0.417], ["Si", 0.5142, 0.0073, 0.4094], ["Si", 0.7058, 0.2218, 0.4135], ["Si", 0.4707, 0.5222, 0.4152], ["Si", 0.7754, 0.7829, 0.4211], ["Si", 0.1323, 0.3737, 0.3778], ["Si", 0.3798, 0.1277, 0.3687], ["Si", 0.1184, 0.8771, 0.3732], ["Si", 0.3568, 0.6378, 0.3687], ["Si", 0.6154, 0.388, 0.3747], ["Si", 0.8616, 0.129, 0.3701], ["Si", 0.6332, 0.8693, 0.3719], ["Si", 0.8792, 0.6269, 0.3785], ["Si", 0.0011, 0.2532, 0.3332], ["Si", 0.2476, 0.9997, 0.3314], ["Si", 0.9965, 0.7492, 0.3322], ["Si", 0.2468, 0.4959, 0.3307], ["Si", 0.5035, 0.257, 0.3303], ["Si", 0.7487, 0.9969, 0.3295], ["Si", 0.4996, 0.7515, 0.331], ["Si", 0.7528, 0.5029, 0.3339], ["Si", 0.125, 0.125, 0.2891], ["Si", 0.375, 0.375, 0.2891], ["Si", 0.125, 0.625, 0.2891], ["Si", 0.375, 0.875, 0.2891], ["Si", 0.625, 0.125, 0.2891], ["Si", 0.875, 0.375, 0.2891], ["Si", 0.625, 0.625, 0.2891], ["Si", 0.875, 0.875, 0.2891], ["Si", 0.0, 0.0, 0.2478], ["Si", 0.25, 0.25, 0.2478], ["Si", 0.0, 0.5, 0.2478], ["Si", 0.25, 0.75, 0.2478], ["Si", 0.5, 0.0, 0.2478], ["Si", 0.75, 0.25, 0.2478], ["Si", 0.5, 0.5, 0.2478], ["Si", 0.75, 0.75, 0.2478], ["Si", 0.125, 0.375, 0.2065], ["Si", 0.375, 0.125, 0.2065], ["Si", 0.125, 0.875, 0.2065], ["Si", 0.375, 0.625, 0.2065], ["Si", 0.625, 0.375, 0.2065], ["Si", 0.875, 0.125, 0.2065], ["Si", 0.625, 0.875, 0.2065], ["Si", 0.875, 0.625, 0.2065], ["Si", 0.0, 0.25, 0.1652], ["Si", 0.25, 0.0, 0.1652], ["Si", 0.0, 0.75, 0.1652], ["Si", 0.25, 0.5, 0.1652], ["Si", 0.5, 0.25, 0.1652], ["Si", 0.75, 0.0, 0.1652], ["Si", 0.5, 0.75, 0.1652], ["Si", 0.75, 0.5, 0.1652], ["Si", 0.125, 0.125, 0.1239], ["Si", 0.375, 0.375, 0.1239], ["Si", 0.125, 0.625, 0.1239], ["Si", 0.375, 0.875, 0.1239], ["Si", 0.625, 0.125, 0.1239], ["Si", 0.875, 0.375, 0.1239], ["Si", 0.625, 0.625, 0.1239], ["Si", 0.875, 0.875, 0.1239], ["Si", 0.0027, 0.9976, 0.0814], ["Si", 0.2489, 0.2478, 0.0815], ["Si", 0.9972, 0.5021, 0.082], ["Si", 0.254, 0.744, 0.084], ["Si", 0.5013, 0.0008, 0.0818], ["Si", 0.7598, 0.2403, 0.0814], ["Si", 0.5121, 0.4913, 0.0835], ["Si", 0.7479, 0.75, 0.0799], ["Si", 0.1277, 0.3827, 0.0419], ["Si", 0.3668, 0.1135, 0.0406], ["Si", 0.1243, 0.8617, 0.0431], ["Si", 0.396, 0.6301, 0.0466], ["Si", 0.6374, 0.3655, 0.0414], ["Si", 0.8923, 0.128, 0.0361], ["Si", 0.6358, 0.8929, 0.038], ["Si", 0.8631, 0.6098, 0.0374], ["Si", 0.0056, 0.2709, 0.9944], ["Si", 0.2663, 0.9567, 0.9997], ["Si", 0.9749, 0.7616, 0.0009], ["Si", 0.2915, 0.4872, 0.0069], ["Si", 0.4822, 0.2573, 0.0026], ["Si", 0.7844, 0.9961, 0.9901], ["Si", 0.4918, 0.7739, 0.0025], ["Si", 0.7714, 0.4514, 0.989], ["O", 0.1723, 0.9451, 0.6201], ["Al", 0.4536, 0.9874, 0.7678], ["Al", 0.4025, 0.9641, 0.5401], ["N", 0.8908, 0.3548, 0.9702], ["Ca", 0.1711, 0.977, 0.7894], ["Al", 0.2549, 0.4032, 0.7009], ["Al", 0.1094, 0.628, 0.7119], ["N", 0.0079, 0.7278, 0.749], ["N", 0.2213, 0.5231, 0.737], ["O", 0.7182, 0.7449, 0.4657], ["Al", 0.4649, 0.2548, 0.7461], ["N", 0.6191, 0.9834, 0.7734], ["O", 0.4292, 0.3218, 0.7945], ["N", 0.3267, 0.1948, 0.4613], ["Ca", 0.0577, 0.5024, 0.9471], ["Al", 0.6347, 0.1318, 0.9207], ["O", 0.2433, 0.982, 0.5293], ["N", 0.2007, 0.7396, 0.6837], ["N", 0.7109, 0.2774, 0.8988], ["O", 0.3139, 0.8734, 0.8901], ["Al", 0.6485, 0.6068, 0.4878], ["O", 0.8724, 0.8703, 0.9911], ["Al", 0.4663, 0.6944, 0.5542], ["O", 0.6655, 0.8692, 0.6596], ["Ca", 0.7401, 0.7505, 0.9489], ["Al", 0.5128, 0.2299, 0.5507], ["Ca", 0.249, 0.2546, 0.8255], ["Al", 0.772, 0.9416, 0.7852], ["O", 0.439, 0.9185, 0.4405], ["N", 0.7777, 0.5075, 0.4988], ["N", 0.8748, 0.8944, 0.4334], ["O", 0.0235, 0.9122, 0.9039], ["N", 0.475, 0.6565, 0.6879], ["O", 0.8284, 0.7343, 0.8878], ["Ca", 0.6703, 0.5367, 0.5942], ["O", 0.9263, 0.4468, 0.8875], ["Ca", 0.2347, 0.9942, 0.4622], ["O", 0.7638, 0.1438, 0.6498], ["O", 0.4079, 0.8774, 0.6651], ["O", 0.0241, 0.4938, 0.4643], ["O", 0.8707, 0.9666, 0.7438], ["O", 0.7798, 0.7614, 0.7954], ["Al", 0.1215, 0.219, 0.9027], ["O", 0.4072, 0.8348, 0.7517], ["Al", 0.8726, 0.3041, 0.9098], ["N", 0.455, 0.8201, 0.5202], ["Ca", 0.3488, 0.7056, 0.9328], ["N", 0.5039, 0.6136, 0.4549], ["Al", 0.1092, 0.8122, 0.6444], ["O", 0.8221, 0.3737, 0.6073], ["O", 0.2595, 0.4366, 0.648], ["Al", 0.4227, 0.7715, 0.4682], ["O", 0.1086, 0.6244, 0.8934], ["N", 0.1786, 0.3655, 0.8837], ["Ca", 0.3862, 0.781, 0.8266], ["O", 0.5782, 0.5114, 0.7482], ["O", 0.7946, 0.6576, 0.6307], ["Ca", 0.7082, 0.0797, 0.713], ["Ca", 0.8434, 0.8796, 0.5049], ["Al", 0.9213, 0.3241, 0.5669], ["O", 0.0045, 0.7747, 0.8398], ["O", 0.1698, 0.2708, 0.7151], ["N", 0.9595, 0.1734, 0.8864], ["O", 0.099, 0.2413, 0.957], ["N", 0.8398, 0.989, 0.8384], ["Al", 0.5081, 0.4633, 0.7943], ["Ca", 0.038, 0.3828, 0.7574], ["O", 0.5477, 0.7113, 0.9613], ["O", 0.8506, 0.263, 0.5239], ["Al", 0.2372, 0.1227, 0.7088], ["O", 0.221, 0.7368, 0.7973], ["O", 0.5173, 0.7116, 0.6045], ["Al", 0.851, 0.8152, 0.8418], ["O", 0.8389, 0.4899, 0.7567], ["Ca", 0.6539, 0.0069, 0.6023], ["Al", 0.3249, 0.982, 0.6352], ["Al", 0.3502, 0.7712, 0.7047], ["O", 0.1078, 0.6968, 0.6051], ["Al", 0.8909, 0.0198, 0.8966], ["Al", 0.2541, 0.5705, 0.7878], ["Ca", 0.5887, 0.7279, 0.7463], ["Ca", 0.2143, 0.1443, 0.5733], ["O", 0.9889, 0.7067, 0.9546], ["N", 0.5444, 0.2241, 0.9573], ["Al", 0.8551, 0.6586, 0.7548], ["O", 0.3741, 0.4101, 0.4281], ["N", 0.3769, 0.1128, 0.7417], ["Al", 0.5247, 0.4914, 0.6966], ["Ca", 0.3515, 0.3745, 0.9238], ["Al", 0.4937, 0.1834, 0.4761], ["Al", 0.5333, 0.7754, 0.6524], ["Al", 0.8025, 0.78, 0.6666], ["Al", 0.7029, 0.2848, 0.6308], ["O", 0.8318, 0.2546, 0.801], ["Al", 0.0687, 0.6893, 0.8008], ["O", 0.9654, 0.7114, 0.5199], ["O", 0.031, 0.2239, 0.5879], ["N", 0.567, 0.312, 0.5046], ["O", 0.2983, 0.1264, 0.6573], ["O", 0.5992, 0.2172, 0.5951], ["Ca", 0.9169, 0.7473, 0.5859], ["N", 0.3678, 0.8504, 0.9865], ["N", 0.6167, 0.4137, 0.656], ["Ca", 0.3144, 0.626, 0.6278], ["N", 0.7608, 0.0174, 0.9384], ["O", 0.4924, 0.0896, 0.5216], ["O", 0.1815, 0.9914, 0.9616], ["O", 0.6344, 0.2602, 0.7498], ["N", 0.238, 0.1068, 0.8845], ["Ca", 0.6349, 0.176, 0.8268], ["Ca", 0.3977, 0.4533, 0.5149], ["O", 0.5703, 0.5867, 0.5353], ["N", 0.3808, 0.3693, 0.996], ["Al", 0.9344, 0.1552, 0.8283], ["O", 0.1293, 0.9975, 0.7226], ["Ca", 0.9835, 0.2704, 0.47], ["Ca", 0.0717, 0.4782, 0.6199], ["N", 0.9525, 0.86, 0.6642], ["Ca", 0.1859, 0.7507, 0.534], ["O", 0.9934, 0.4649, 0.5516], ["N", 0.252, 0.7551, 0.4626], ["Ca", 0.723, 0.5017, 0.8727], ["O", 0.7864, 0.2845, 0.4491], ["O", 0.0767, 0.1592, 0.8038], ["Ca", 0.8118, 0.5047, 0.6792], ["O", 0.4058, 0.5774, 0.8101], ["Al", 0.3801, 0.0237, 0.8716], ["O", 0.2521, 0.5473, 0.9632], ["Ca", 0.9457, 0.0526, 0.621], ["Al", 0.1824, 0.9666, 0.9097], ["O", 0.531, 0.0753, 0.8822], ["Al", 0.9982, 0.8923, 0.7184], ["O", 0.0412, 0.0775, 0.4496], ["N", 0.0998, 0.5227, 0.8107], ["O", 0.4209, 0.0006, 0.5926], ["O", 0.327, 0.6104, 0.5573], ["Ca", 0.416, 0.2953, 0.6352], ["Al", 0.0025, 0.7445, 0.898], ["Al", 0.0801, 0.4857, 0.8639], ["N", 0.5954, 0.124, 0.4328], ["O", 0.4167, 0.3626, 0.7073], ["O", 0.3769, 0.9887, 0.8183], ["O", 0.3702, 0.291, 0.566], ["Al", 0.9357, 0.5527, 0.509], ["O", 0.7682, 0.6956, 0.712], ["O", 0.0137, 0.5207, 0.6853], ["Al", 0.6154, 0.366, 0.9356], ["Al", 0.7372, 0.3707, 0.7754], ["Al", 0.7313, 0.3465, 0.4979], ["O", 0.6494, 0.4255, 0.8175], ["O", 0.833, 0.9357, 0.5731], ["O", 0.5305, 0.4743, 0.9088]]}, "definitions": "The barrier for holes is the channel's valence edge less the insulator's, and that for electrons is the insulator's conduction edge less the channel's. By our own rule, the glass's valence edge passes over one filled level for every 20 anions, which in oxides usually puts it 0.2 to 0.7 eV under the highest, and with nitrogen can put it further. Its conduction edge passes over up to as many empty levels that are spread over fewer than ten atoms.", "run_times": ["r²SCAN and HSE06 on the channel's crystal in our DFT code (8 atoms): 26 s on 16 vCPUs (Intel Xeon).", "melt, quench and vibrations of the glass with PET-MAD, 6 runs (128 atoms): 1,989 to 3,092 s each on 4 vCPUs (AMD EPYC, Intel Xeon).", "r²SCAN relaxation of the glass in our DFT code, 6 runs (128 atoms): 128 to 1,227 s each on 16 vCPUs (AMD EPYC, Intel Xeon).", "levels of the glass in our DFT code, once with HSE06 and twice with dielectric-dependent PBE0, 6 runs (128 atoms): 198 to 693 s each on 16 vCPUs (AMD EPYC, Intel Xeon).", "melt and quench of the insulator on the channel with PET-MAD, 10 runs (240 atoms): 596 to 2,521 s each on 16 vCPUs (AMD EPYC, Intel Xeon).", "r²SCAN relaxation of the stack in our DFT code, 10 runs (240 atoms): 106 to 427 s each on 16 vCPUs (AMD EPYC, Intel Xeon)."]}